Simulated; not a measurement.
{"material": "amorphous SiO₂/largely crystalline HfO₂ with an oxide layer of 75% Ca and 25% Sr", "family": "dipole layers between amorphous silica and largely crystalline hafnia", "design": {"dopant": "Sr", "codopant": "Ca", "share": 75}, "added_cations_1e14_per_cm2": {"Ca": 5.44, "Sr": 1.81}, "method": "Learned potentials made this structure. NEP89 quenched the two films, and PET-MAD relaxed them, and then, with every mass set to 25 u, melted the middle of the stack at 5000 K, held it at 3200 K for 4.5 ps, cooled it to 1400 K in 9 ps and then to 100 K, and relaxed it. r²SCAN at 500 eV (PAW, Γ point, dipole correction) then relaxed it for up to 12 steps, towards 0.12 eV/Å. Atoms tagged 0 stayed where the potentials put them, and those tagged 2 moved as one body. The undoped stacks' and crystalline oxides' values were calculated beforehand in the DFT code, with the same PAW files. A threshold shift is the vacuum step of a blank, which is the same stack with a layer of HfO₂, less this stack's.", "check_against_measurements": "This method missed its check: for six elements, differences between mean shifts were 0.32 V off, where 0.25 was allowed and predicting no change gives 0.44. That supports a large change's direction, and not its size. The other quantities are unchecked. No measured shift was compared for Ca. Measured with Sr alone, in other stacks: the most negative of five caps of unknown dose (Kirsch et al., Applied Physics Letters, 2008), whose shifts were 0.25 to 0.6 V in size (Sivasubramani et al., VLSI Symposium 2007).", "limits": "There is no silicon channel, gate metal or fixed charge, and the layer was put at the interface by hand. The potentials have no explicit long-range electrostatics. PET-MAD's energies favour large dipoles more than r²SCAN's do, so it probably exaggerates differences between layers. The slab's free faces can set its gap. The melt's height is fixed by an assumed volume for each oxide, which the added thickness mostly repeats.", "note": "This is one small glass. Its step scatters from glass to glass by 0.6 to 1.2 V, depending on the layer, so only the mean of many is a prediction. A state's shares are as the DFT code divides it among the atoms, and another division would give other shares.", "zero_of_the_shifts": "The blank only adds HfO₂ to HfO₂, which should shift nothing, yet its vacuum step lies 0.26 ± 0.05 V from that of the stack with no layer, for an unknown cause. So the zero of these shifts is unsure by about that much, and those from the blank were mostly more negative than the measured ones.", "threshold_shift_of_all_cells_V": {"mean": -0.994, "standard_error": 0.088, "cells": 128, "mean_from_the_stack_with_no_layer": -0.729}, "r2SCAN": {"vacuum_step_hafnia_less_silica_eV": -0.777, "slab_gap_eV": 3.119, "highest_filled_state_shares": {"O": 0.94, "Si": 0.0, "Hf": 0.02, "Ca": 0.02, "Sr": 0.02}, "lowest_empty_state_shares": {"O": 0.59, "Si": 0.07, "Hf": 0.06, "Ca": 0.25, "Sr": 0.04}, "threshold_shift_V": -0.867, "largest_force_left_eV_per_angstrom": 1.087, "dopants": {"Ca": {"effective_coordination_number": 4.39, "oxygen_bond_angstrom": 2.332, "share_of_its_oxygens_on_Si": 0.65, "share_of_its_oxygens_on_Hf": 0.35}, "Sr": {"effective_coordination_number": 4.48, "oxygen_bond_angstrom": 2.519, "share_of_its_oxygens_on_Si": 0.2, "share_of_its_oxygens_on_Hf": 0.8}}, "Si_O_Si_bridges": 46, "oxygens_on_one_Si": 6, "O_O_bonds": 0}, "structure_from_the_learned_potentials": {"cell_angstrom": [10.5, 10.5, 29.0], "elements": "O O O O O O Si Si Si O O O Si O Si Si Si Si O O O O O Si O O O Si O O Si O O O Si O O O Si O O Si O O O O O Si Si O Si O O O O O Si O O Si O Si O Si Si Si O O Si O O O O Hf Hf O Hf Hf O O Hf O O O Hf O O O O O O O Hf O Hf O O O O O Hf Hf O O O Hf Hf Hf O Hf O Hf O O O Hf O Hf O O O O O Hf O O O O O Hf O O Hf O Hf O O O Hf O O Hf Hf O Ca Ca O Sr O O O Sr Ca Ca O O O Ca Ca O", "tags": "1100110000001101000110000111010110110110110000010000101110000101010101111222211212222121212221212122212221121111211212122121111222121111111122121111111111111111", "positions_angstrom": [[9.639, 6.216, 12.742], [3.381, 5.163, 10.558], [2.245, 6.961, 6.066], [9.739, 0.756, 5.279], [0.174, 1.261, 10.947], [6.493, 10.195, 10.578], [4.377, 3.445, 6.847], [8.325, 4.834, 6.628], [2.793, 5.748, 6.994], [3.972, 4.904, 6.215], [1.731, 2.239, 8.918], [9.006, 8.667, 5.607], [3.557, 0.197, 11.588], [2.035, 10.306, 11.787], [6.05, 4.673, 8.856], [7.651, 0.367, 11.538], [5.438, 9.182, 6.684], [8.047, 7.608, 6.404], [8.058, 1.578, 7.05], [2.172, 2.912, 11.321], [3.952, 7.668, 10.75], [2.16, 9.079, 7.817], [0.265, 2.458, 6.856], [9.608, 6.411, 8.639], [4.755, 3.789, 8.408], [7.096, 4.003, 9.848], [3.558, 7.25, 13.272], [0.22, 10.158, 11.362], [3.973, 8.956, 6.008], [8.552, 4.206, 12.06], [6.451, 1.424, 6.928], [7.823, 1.889, 11.061], [1.224, 5.309, 11.99], [10.213, 9.863, 7.486], [9.951, 5.113, 11.514], [10.438, 3.837, 10.431], [1.187, 9.284, 5.409], [5.608, 6.082, 9.49], [4.723, 2.953, 12.961], [9.506, 5.06, 7.74], [9.471, 6.188, 10.253], [2.549, 4.417, 11.711], [5.422, 9.258, 8.327], [1.712, 4.614, 7.466], [3.032, 2.526, 6.734], [6.487, 8.022, 6.277], [5.645, 2.652, 6.216], [4.048, 6.394, 9.748], [9.346, 2.083, 6.19], [3.34, 6.514, 8.307], [2.411, 8.58, 6.281], [6.914, 4.845, 7.475], [4.423, 9.545, 12.419], [8.411, 7.38, 8.013], [0.631, 9.269, 10.004], [8.957, 10.022, 11.104], [0.921, 2.54, 10.346], [0.404, 7.352, 8.41], [8.251, 6.157, 5.691], [1.647, 2.975, 7.488], [6.047, 0.08, 6.124], [4.672, 7.896, 12.284], [5.942, 1.275, 8.461], [7.384, 3.391, 11.29], [10.173, 9.781, 5.865], [5.48, 0.006, 9.361], [8.738, 3.546, 5.706], [4.035, 0.285, 10.046], [0.667, 8.96, 8.43], [5.992, 3.526, 12.133], [0.068, 9.08, 12.604], [4.17, 1.518, 12.387], [0.676, 9.209, 18.052], [2.075, 4.373, 22.188], [9.072, 4.367, 22.194], [0.323, 0.231, 21.897], [0.328, 6.956, 23.29], [7.209, 7.954, 19.545], [5.612, 9.38, 20.088], [7.326, 5.482, 21.91], [9.198, 10.444, 18.233], [7.326, 0.233, 21.903], [5.577, 5.812, 23.721], [0.307, 2.953, 21.706], [3.824, 1.703, 23.289], [10.495, 6.466, 18.392], [2.073, 0.563, 23.707], [5.314, 6.986, 19.25], [5.572, 3.001, 23.674], [2.106, 9.415, 20.104], [2.083, 8.256, 23.653], [3.842, 8.205, 21.701], [0.319, 1.704, 23.288], [8.73, 3.692, 15.838], [3.833, 6.958, 23.289], [9.139, 1.43, 19.916], [9.079, 8.254, 23.666], [7.649, 6.272, 18.577], [2.079, 5.816, 23.713], [2.066, 3.003, 23.656], [5.578, 9.618, 22.185], [0.525, 7.958, 19.564], [9.075, 0.558, 23.714], [3.828, 0.233, 21.895], [5.583, 8.254, 23.664], [7.451, 2.61, 19.587], [5.728, 0.119, 18.123], [5.578, 4.367, 22.197], [3.846, 9.534, 18.068], [3.763, 2.886, 19.574], [2.002, 4.14, 20.031], [5.789, 5.294, 18.257], [5.57, 0.558, 23.712], [7.607, 1.226, 17.985], [2.082, 6.125, 16.356], [7.322, 1.704, 23.296], [3.511, 1.674, 17.841], [9.074, 9.617, 22.187], [3.794, 4.359, 18.118], [9.081, 5.811, 23.718], [3.832, 2.954, 21.708], [0.367, 1.247, 18.073], [3.83, 5.48, 21.904], [2.122, 0.328, 18.475], [5.541, 1.666, 19.455], [5.561, 4.148, 20.068], [7.158, 3.81, 17.964], [9.066, 3.001, 23.672], [7.32, 2.951, 21.711], [2.076, 9.622, 22.181], [9.124, 8.935, 19.864], [0.324, 5.479, 21.904], [3.845, 8.267, 19.617], [2.091, 1.613, 19.978], [0.245, 2.723, 19.587], [9.055, 4.006, 19.981], [5.178, 2.611, 14.433], [7.218, 9.207, 18.056], [1.83, 5.335, 18.123], [2.352, 6.918, 19.362], [0.322, 8.204, 21.704], [7.33, 6.958, 23.296], [8.992, 4.934, 17.423], [7.332, 8.202, 21.706], [8.226, 5.193, 14.324], [5.074, 2.874, 16.563], [8.967, 6.315, 16.038], [0.069, 7.962, 15.987], [9.305, 10.081, 16.335], [5.483, 5.287, 16.294], [5.726, 0.638, 16.238], [8.182, 1.405, 15.425], [3.762, 5.803, 14.983], [8.438, 7.916, 11.936], [3.573, 4.158, 12.994], [6.195, 7.513, 12.502], [0.328, 3.964, 17.906], [5.344, 0.23, 14.149], [1.626, 7.672, 12.001], [7.303, 0.301, 13.109]]}, "structure_after_r2SCAN": {"cell_angstrom": [10.5, 10.5, 29.0], "elements": "O O O O O O Si Si Si O O O Si O Si Si Si Si O O O O O Si O O O Si O O Si O O O Si O O O Si O O Si O O O O O Si Si O Si O O O O O Si O O Si O Si O Si Si Si O O Si O O O O Hf Hf O Hf Hf O O Hf O O O Hf O O O O O O O Hf O Hf O O O O O Hf Hf O O O Hf Hf Hf O Hf O Hf O O O Hf O Hf O O O O O Hf O O O O O Hf O O Hf O Hf O O O Hf O O Hf Hf O Ca Ca O Sr O O O Sr Ca Ca O O O Ca Ca O", "tags": "1100110000001101000110000111010110110110110000010000101110000101010101111222211212222121212221212122212221121111211212122121111222121111111122121111111111111111", "positions_angstrom": [[9.672, 6.336, 12.646], [3.306, 5.134, 10.558], [2.245, 6.961, 6.066], [9.739, 0.756, 5.279], [0.071, 1.328, 10.851], [6.458, 10.211, 10.539], [4.377, 3.445, 6.847], [8.325, 4.834, 6.628], [2.793, 5.748, 6.994], [3.972, 4.904, 6.215], [1.731, 2.239, 8.918], [9.006, 8.667, 5.607], [3.502, 0.28, 11.538], [1.965, 10.519, 11.755], [6.05, 4.673, 8.856], [7.716, 0.326, 11.363], [5.438, 9.182, 6.684], [8.047, 7.608, 6.404], [8.058, 1.578, 7.05], [2.112, 2.901, 11.373], [3.878, 7.634, 10.808], [2.16, 9.079, 7.817], [0.265, 2.458, 6.856], [9.608, 6.411, 8.639], [4.755, 3.789, 8.408], [7.101, 4.041, 9.892], [3.151, 7.395, 13.327], [0.241, 10.242, 11.267], [3.973, 8.956, 6.008], [8.62, 4.212, 12.082], [6.451, 1.424, 6.928], [7.764, 1.897, 11.186], [1.172, 5.245, 12.036], [10.213, 9.863, 7.486], [9.962, 5.149, 11.466], [10.446, 3.888, 10.359], [1.187, 9.284, 5.409], [5.56, 6.066, 9.504], [4.772, 2.92, 12.944], [9.506, 5.06, 7.74], [9.486, 6.198, 10.229], [2.532, 4.396, 11.763], [5.422, 9.258, 8.327], [1.712, 4.614, 7.466], [3.032, 2.526, 6.734], [6.487, 8.022, 6.277], [5.645, 2.652, 6.216], [3.996, 6.373, 9.781], [9.346, 2.083, 6.19], [3.34, 6.514, 8.307], [2.411, 8.58, 6.281], [6.914, 4.845, 7.475], [4.305, 9.621, 12.427], [8.411, 7.38, 8.013], [0.709, 9.262, 10.004], [8.99, 10.018, 10.852], [0.909, 2.587, 10.322], [0.404, 7.352, 8.41], [8.251, 6.157, 5.691], [1.647, 2.975, 7.488], [6.047, 0.08, 6.124], [4.352, 7.958, 12.395], [5.942, 1.275, 8.461], [7.401, 3.434, 11.334], [10.173, 9.781, 5.865], [5.43, 0.011, 9.336], [8.738, 3.546, 5.706], [3.975, 0.222, 9.992], [0.667, 8.96, 8.43], [6.04, 3.625, 12.21], [-0.006, 9.277, 12.578], [4.27, 1.589, 12.169], [1.934, 8.844, 17.656], [3.324, 4.026, 21.801], [10.321, 4.02, 21.807], [1.572, -0.115, 21.51], [1.577, 6.61, 22.902], [8.442, 7.646, 19.136], [6.848, 9.067, 19.69], [8.575, 5.135, 21.522], [10.452, 10.093, 17.808], [8.575, -0.114, 21.516], [6.826, 5.466, 23.334], [1.556, 2.606, 21.318], [5.073, 1.357, 22.902], [11.758, 6.065, 18.122], [3.322, 0.217, 23.319], [6.554, 6.663, 18.871], [6.82, 2.654, 23.287], [3.361, 9.09, 19.714], [3.332, 7.91, 23.266], [5.091, 7.859, 21.314], [1.568, 1.358, 22.901], [9.778, 3.335, 15.512], [5.082, 6.612, 22.902], [10.396, 1.08, 19.514], [10.328, 7.907, 23.279], [8.878, 5.933, 18.229], [3.328, 5.47, 23.325], [3.315, 2.656, 23.268], [6.827, 9.272, 21.798], [1.776, 7.613, 19.189], [10.324, 0.212, 23.327], [5.076, -0.114, 21.508], [6.832, 7.908, 23.277], [8.704, 2.242, 19.212], [6.946, -0.155, 17.704], [6.826, 4.021, 21.81], [5.084, 9.188, 17.638], [5.022, 2.543, 19.21], [3.261, 3.791, 19.651], [7.032, 4.961, 17.896], [6.818, 0.211, 23.325], [8.838, 0.87, 17.59], [3.439, 5.967, 16.144], [8.571, 1.358, 22.909], [4.789, 1.309, 17.504], [10.323, 9.271, 21.8], [5.065, 4.021, 17.745], [10.33, 5.464, 23.331], [5.081, 2.607, 21.321], [1.634, 0.885, 17.676], [5.079, 5.134, 21.517], [3.36, -0.02, 18.106], [6.802, 1.323, 19.109], [6.775, 3.823, 19.7], [8.364, 3.473, 17.64], [10.314, 2.655, 23.285], [8.569, 2.605, 21.324], [3.325, 9.276, 21.794], [10.36, 8.592, 19.44], [1.573, 5.132, 21.516], [5.095, 7.944, 19.224], [3.336, 1.268, 19.604], [1.503, 2.358, 19.196], [10.309, 3.658, 19.548], [5.25, 2.409, 14.356], [8.393, 8.866, 17.62], [3.092, 5.001, 17.804], [3.613, 6.584, 19.036], [1.571, 7.857, 21.316], [8.579, 6.612, 22.909], [10.256, 4.533, 17.137], [8.581, 7.856, 21.319], [8.794, 5.017, 14.445], [6.175, 2.655, 16.163], [10.272, 5.938, 15.8], [1.438, 7.547, 15.603], [10.532, 9.717, 15.928], [6.786, 5.024, 15.863], [6.877, 0.468, 15.825], [9.292, 0.966, 14.97], [4.918, 5.867, 14.577], [8.405, 8.177, 12.373], [3.642, 4.145, 12.976], [5.789, 7.464, 12.924], [1.613, 3.593, 17.508], [5.678, 0.101, 14.065], [1.303, 7.601, 11.925], [7.548, -0.098, 12.908]]}, "run_times": ["melt and quench of 2 cells with the learned potential PET-MAD, 64 runs (160 atoms): 1,913 to 5,039 s each on 4 vCPUs (AMD EPYC, Intel Xeon).", "r²SCAN relaxation, 128 runs (160 atoms): 140 to 830 s each on 16 vCPUs (AMD EPYC, Intel Xeon).", "HSE06 single point, 4 runs (160 atoms): 437 to 638 s each on 16 vCPUs (AMD EPYC)."]}